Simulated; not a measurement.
{"material": "amorphous Zr₀.₇Ti₀.₃O₁.₂₂N₀.₅₂ on monolayer WSe₂", "family": "amorphous insulators on monolayer channels", "design": {"channel": "WSe2", "host": "Zr", "guest": "Ti", "share": 0.3, "nitrogen": 0.3}, "what": "one periodic stack of amorphous Zr₀.₇Ti₀.₃O₁.₂₂N₀.₅₂ and monolayer WSe₂, with two interfaces", "formula": "Ti13W12Zr31H8N24O56Se24", "method": "A stack is periodic, with one perfect trigonal prismatic sheet of 12 formula units between the two faces of a film of the insulator. The film was melted and quenched alone by the learned potential PET-MAD, with every mass set to 25 u, and four hydrogens on each face, which extra anions balance (two H₂O in an oxide). Restraints kept it within 21 Å, the anions apart, and each hydrogen on an anion near its face. That potential, with D3's dispersion, laid the sheet on the film and set the stack's height. Then r²SCAN+rVV10 relaxed its atoms for up to about eight steps at Γ, and r²SCAN at one other k-point lined up the sheet and the film's middle by the potentials at their atoms. The insulator's edges are medians over 6 cells of the glass alone, which PET-MAD quenched and r²SCAN relaxed. They are from PBE0 with 1/ε∞ of exact exchange, in one snapshot of PET-MAD's zero-point and 300 K vibrations. The sheet is cut from the 2H crystal, as r²SCAN+rVV10 relaxes that. Its edges are the free sheet's in HSE06, each moved as spin–orbit coupling moves r²SCAN's. The code is our DFT code, but for the crystal, the spin–orbit shifts and the glass's ε∞, which are VASP's.", "check_against_measurements": {"summary": "This method failed its check, against 20 barriers for holes by photoemission on MoS₂ and WS₂ of one or more layers. A change of insulator was 1.31 eV off (root mean square), where 0.5 was allowed and predicting no change gives 1.28. The values were 1.0 eV off, and the worst, one each of TiO₂ and ZnO, 2.5 eV. Three changes of channel on silica were 0.95 eV off, against 0.57. Six conduction edges by internal photoemission were from 0.4 eV too low to 1.4 eV too high. These figures are from before hydrogen was tethered to the anions in the melt. The channel's gap, which the barrier for electrons subtracts, is unchecked, as are the density, the permittivity and the bonds.", "properties": {}}, "caveats": ["The barriers rest on the dipoles of the film's faces, which the potential and the assumed amount of hydrogen set, and the standard errors leave that out. The potential feels no long-range field, and nothing keeps a film unpolarised. So a stack's barriers are for the film's middle, between faces whose own can differ by 2 eV. An insulator that is grown on a sheet may meet it quite differently, and its screening of the sheet's gap isn't included.", "A stack has a gap if r²SCAN gives it over 0.3 eV at its one k-point. The others are averaged in, and the mean is unsound if they are the majority.", "By our own rule, a cell is partly crystallised if its cations' strongest Bragg peak is over half a perfect crystal's. Glassy ones have 0.15 to 0.4 of it, and some lie between.", "The hybrid's gaps of these glasses can miss those of real films by about 2 eV either way. Silica's is 9.9 eV against a measured 8.9 (Afanas'ev and Stesmans, 2000).", "The quick quench leaves defects in some films, such as molecules of water, or silicon with under four anions."], "this_stack": {"electron_barrier_ev": 0.29, "hole_barrier_ev": 1.654, "r2scan_gap_at_one_k_point_ev": 1.583}, "mean_of_all_stacks": {"electron_barrier_ev": 0.474, "hole_barrier_ev": 1.478, "percent_with_a_gap": 100.0}, "partly_crystallised": false, "strongest_bragg_peak_of_the_cations": 0.255, "closest_pair_across_without_hydrogen": {"atoms": "Se–O", "angstrom": 2.86}, "hydrogens_on_no_anion": 0, "oxygens_with_two_or_more_hydrogens": 0, "quench_ps": 14.4, "structure_from_learned_potential": {"lattice_angstrom": [[11.424, 0.0, 0.0], [-5.712, 9.894, 0.0], [0.0, 0.0, 25.206]], "sites_fractional": [["W", 0.1587, 0.6541, 0.0665], ["Se", 0.8235, 0.3192, 1.0], ["Se", 0.823, 0.3177, 0.1306], ["W", 0.3247, 0.9876, 0.0668], ["Se", 0.9914, 0.6531, 0.0003], ["Se", 0.9911, 0.6544, 0.1312], ["W", 0.1577, 0.1535, 0.0663], ["Se", 0.8238, 0.8194, 0.0001], ["Se", 0.8242, 0.8196, 0.1316], ["W", 0.3246, 0.4868, 0.0668], ["Se", 0.9913, 0.1535, 0.9998], ["Se", 0.9908, 0.154, 0.1316], ["W", 0.4909, 0.8199, 0.0667], ["Se", 0.1585, 0.4875, 0.0007], ["Se", 0.1562, 0.4861, 0.1322], ["W", 0.4905, 0.3202, 0.0669], ["Se", 0.1589, 0.9877, 0.0002], ["Se", 0.1571, 0.987, 0.1323], ["W", 0.6567, 0.6529, 0.0664], ["Se", 0.3246, 0.3205, 0.0006], ["Se", 0.3235, 0.3198, 0.1329], ["W", 0.8244, 0.9866, 0.0658], ["Se", 0.4906, 0.6532, 0.0006], ["Se", 0.491, 0.6535, 0.1328], ["W", 0.6563, 0.1524, 0.0659], ["Se", 0.3248, 0.8208, 0.0008], ["Se", 0.3244, 0.8205, 0.1328], ["W", 0.8232, 0.4857, 0.0659], ["Se", 0.4909, 0.1547, 0.0008], ["Se", 0.4912, 0.1537, 0.1328], ["W", 0.9915, 0.8213, 0.0658], ["Se", 0.6568, 0.4861, 0.0004], ["Se", 0.658, 0.4868, 0.1326], ["W", 0.9906, 0.3196, 0.0656], ["Se", 0.6569, 0.9857, 0.0003], ["Se", 0.6583, 0.987, 0.1322], ["Zr", 0.6358, 0.8238, 0.3744], ["Zr", 0.6653, 0.9533, 0.7461], ["N", 0.2625, 0.1176, 0.5808], ["Ti", 0.5337, 0.0867, 0.8334], ["O", 0.2207, 0.8634, 0.768], ["N", 0.2861, 0.1679, 0.3885], ["O", 0.7982, 0.3351, 0.5228], ["Zr", 0.1769, 0.7384, 0.6048], ["N", 0.1802, 0.8628, 0.5252], ["Zr", 0.9881, 0.479, 0.4913], ["O", 0.4147, 0.4307, 0.7653], ["Ti", 0.095, 0.8285, 0.7152], ["Zr", 0.3718, 0.0324, 0.5495], ["Ti", 0.0029, 0.3288, 0.3707], ["O", 0.0973, 0.8648, 0.6368], ["Zr", 0.5232, 0.5875, 0.4618], ["O", 0.7051, 0.4551, 0.5955], ["O", 0.0281, 0.2217, 0.3142], ["N", 0.8763, 0.2536, 0.6154], ["N", 0.2001, 0.5846, 0.7752], ["O", 0.9825, 0.8991, 0.4679], ["O", 0.4316, 0.6949, 0.4891], ["O", 0.8741, 0.7833, 0.5678], ["Zr", 0.3487, 0.8011, 0.4504], ["Ti", 0.1629, 0.3069, 0.4598], ["N", 0.7026, 0.1412, 0.8642], ["N", 0.8043, 0.2231, 0.3115], ["O", 0.4216, 0.4514, 0.598], ["O", 0.9908, 0.3486, 0.8949], ["N", 0.663, 0.3913, 0.3], ["O", 0.9458, 0.7026, 0.27], ["Zr", 0.895, 0.2588, 0.8279], ["N", 0.8002, 0.0649, 0.5127], ["O", 0.5394, 0.2834, 0.6931], ["O", 0.9817, 0.4918, 0.3389], ["Zr", 0.4921, 0.078, 0.6696], ["N", 0.6908, 0.8002, 0.4553], ["O", 0.3197, 0.1553, 0.2793], ["Zr", 0.8076, 0.6023, 0.5395], ["Zr", 0.9127, 0.8439, 0.3037], ["O", 0.5864, 0.4547, 0.4098], ["N", 0.43, 0.8045, 0.3802], ["O", 0.7118, 0.7111, 0.3243], ["N", 0.3782, 0.4227, 0.3111], ["Zr", 0.7825, 0.844, 0.631], ["Zr", 0.0707, 0.9693, 0.5463], ["O", 0.0864, 0.3677, 0.5103], ["Ti", 0.8412, 0.4005, 0.6018], ["O", 0.5006, 0.9707, 0.4976], ["Zr", 0.7107, 0.1734, 0.4689], ["O", 0.0293, 0.9543, 0.7196], ["O", 0.6741, 0.5114, 0.7508], ["O", 0.0995, 0.0067, 0.3137], ["O", 0.8915, 0.3326, 0.4301], ["O", 0.8578, 0.0853, 0.78], ["O", 0.0131, 0.1904, 0.4144], ["Zr", 0.4445, 0.6284, 0.6224], ["O", 0.6332, 0.9446, 0.3093], ["O", 0.2922, 0.6516, 0.5968], ["O", 0.9123, 0.4532, 0.2301], ["O", 0.6197, 0.7574, 0.7653], ["O", 0.3162, 0.0662, 0.6968], ["N", 0.1956, 0.2309, 0.7108], ["O", 0.2647, 0.9123, 0.4172], ["N", 0.4964, 0.614, 0.3836], ["O", 0.1711, 0.7094, 0.6856], ["Zr", 0.5056, 0.3441, 0.576], ["Zr", 0.328, 0.7797, 0.7509], ["O", 0.2281, 0.1273, 0.804], ["N", 0.8698, 0.9682, 0.2536], ["N", 0.7101, 0.0416, 0.4111], ["Ti", 0.8305, 0.3915, 0.2934], ["N", 0.8363, 0.4117, 0.6791], ["Zr", 0.9606, 0.18, 0.5627], ["Zr", 0.8828, 0.0064, 0.4473], ["Zr", 0.0139, 0.5325, 0.7392], ["N", 0.6161, 0.7982, 0.5871], ["Zr", 0.6265, 0.106, 0.3522], ["Ti", 0.4014, 0.8276, 0.3092], ["N", 0.9835, 0.0411, 0.6058], ["N", 0.2218, 0.796, 0.3063], ["O", 0.9028, 0.6052, 0.4712], ["O", 0.0129, 0.7769, 0.3687], ["Zr", 0.3776, 0.2363, 0.7523], ["Zr", 0.0657, 0.1143, 0.7705], ["O", 0.3632, 0.9234, 0.6122], ["O", 0.647, 0.6622, 0.6674], ["O", 0.0769, 0.1373, 0.502], ["O", 0.1496, 0.6498, 0.4552], ["Zr", 0.1608, 0.0812, 0.655], ["Zr", 0.0715, 0.7898, 0.4502], ["Zr", 0.2302, 0.4323, 0.7463], ["O", 0.7684, 0.9646, 0.6817], ["Zr", 0.2157, 0.2278, 0.3261], ["N", 0.3912, 0.0391, 0.8816], ["Ti", 0.6954, 0.3681, 0.7391], ["O", 0.3708, 0.6636, 0.2859], ["O", 0.4455, 0.025, 0.3156], ["Zr", 0.4505, 0.27, 0.434], ["Zr", 0.2583, 0.988, 0.3413], ["Zr", 0.5789, 0.511, 0.3352], ["O", 0.5381, 0.177, 0.5994], ["O", 0.4838, 0.8946, 0.6973], ["O", 0.6101, 0.5143, 0.5162], ["N", 0.8527, 0.3782, 0.7818], ["O", 0.9576, 0.6781, 0.7375], ["O", 0.4721, 0.2239, 0.5084], ["N", 0.1828, 0.4268, 0.3897], ["O", 0.3493, 0.3803, 0.4679], ["Ti", 0.3387, 0.5474, 0.3437], ["Zr", 0.6143, 0.8732, 0.5163], ["Ti", 0.8457, 0.0683, 0.3042], ["O", 0.0966, 0.2942, 0.8025], ["O", 0.0511, 0.3818, 0.7046], ["O", 0.6788, 0.1434, 0.7124], ["Ti", 0.8645, 0.2631, 0.6882], ["O", 0.8567, 0.9561, 0.3598], ["Ti", 0.5715, 0.5985, 0.7342], ["N", 0.9819, 0.5619, 0.5709], ["O", 0.4974, 0.9263, 0.7977], ["O", 0.5816, 0.1942, 0.4153], ["O", 0.5386, 0.2228, 0.7904], ["Ti", 0.0474, 0.6769, 0.3188], ["O", 0.397, 0.5901, 0.7], ["H", 0.9223, 0.5343, 0.2137], ["H", 0.6282, 0.3702, 0.2614], ["H", 0.8586, 0.9618, 0.2135], ["H", 0.4155, 0.2144, 0.2751], ["H", 0.0877, 0.3935, 0.8955], ["H", 0.309, 0.0424, 0.868], ["H", 0.3641, 0.9674, 0.9101], ["H", 0.6993, 0.088, 0.8974]]}, "structure_after_r2scan": {"lattice_angstrom": [[11.424, 0.0, 0.0], [-5.712, 9.894, 0.0], [0.0, 0.0, 25.206]], "sites_fractional": [["W", 0.163, 0.6394, 0.0665], ["Se", 0.8277, 0.305, 0.9996], ["Se", 0.8275, 0.3032, 0.1316], ["W", 0.3289, 0.9734, 0.0669], ["Se", 0.9957, 0.639, 0.0], ["Se", 0.9962, 0.6407, 0.1313], ["W", 0.1625, 0.1394, 0.0666], ["Se", 0.8284, 0.8058, 0.0002], ["Se", 0.8293, 0.8054, 0.1324], ["W", 0.3289, 0.473, 0.0671], ["Se", 0.9958, 0.1394, 0.9999], ["Se", 0.9964, 0.141, 0.1324], ["W", 0.4957, 0.8056, 0.0669], ["Se", 0.1635, 0.4733, 0.0004], ["Se", 0.1611, 0.4723, 0.133], ["W", 0.4956, 0.3063, 0.0672], ["Se", 0.1631, 0.9737, 0.0], ["Se", 0.1618, 0.9729, 0.1332], ["W", 0.6617, 0.6389, 0.0667], ["Se", 0.3294, 0.3067, 0.0007], ["Se", 0.3284, 0.3059, 0.1334], ["W", 0.8293, 0.973, 0.0665], ["Se", 0.4952, 0.6389, 0.0006], ["Se", 0.4957, 0.6393, 0.1335], ["W", 0.6614, 0.1387, 0.0663], ["Se", 0.3297, 0.8068, 0.0006], ["Se", 0.329, 0.8062, 0.1331], ["W", 0.8283, 0.4714, 0.0662], ["Se", 0.4957, 0.1407, 0.0008], ["Se", 0.4958, 0.1394, 0.1334], ["W", 0.9963, 0.8073, 0.066], ["Se", 0.6615, 0.4721, 0.0004], ["Se", 0.6631, 0.4728, 0.1332], ["W", 0.9953, 0.3062, 0.0658], ["Se", 0.6619, 0.972, 0.0003], ["Se", 0.6622, 0.9728, 0.1329], ["Zr", 0.6379, 0.8275, 0.3734], ["Zr", 0.6633, 0.9603, 0.7458], ["N", 0.2646, 0.1259, 0.5807], ["Ti", 0.5288, 0.0909, 0.8331], ["O", 0.2202, 0.8694, 0.7661], ["N", 0.2893, 0.1701, 0.3863], ["O", 0.8004, 0.3367, 0.5239], ["Zr", 0.1767, 0.7438, 0.6044], ["N", 0.1816, 0.8685, 0.5254], ["Zr", 0.9889, 0.4858, 0.4926], ["O", 0.4112, 0.4382, 0.7665], ["Ti", 0.0926, 0.8338, 0.7142], ["Zr", 0.3734, 0.0375, 0.5494], ["Ti", 0.0048, 0.3334, 0.3708], ["O", 0.0976, 0.8733, 0.6357], ["Zr", 0.5225, 0.5927, 0.4613], ["O", 0.702, 0.4561, 0.5944], ["O", 0.0308, 0.225, 0.3155], ["N", 0.8762, 0.2584, 0.6165], ["N", 0.1952, 0.5904, 0.7762], ["O", 0.9819, 0.9019, 0.4703], ["O", 0.4307, 0.7002, 0.4877], ["O", 0.8725, 0.7855, 0.5699], ["Zr", 0.3471, 0.8079, 0.4504], ["Ti", 0.1617, 0.3077, 0.462], ["N", 0.6983, 0.1418, 0.8628], ["N", 0.8035, 0.2226, 0.3128], ["O", 0.4194, 0.4559, 0.6009], ["O", 0.9908, 0.3566, 0.8938], ["N", 0.6617, 0.3908, 0.3016], ["O", 0.9457, 0.7038, 0.2696], ["Zr", 0.8923, 0.2654, 0.8278], ["N", 0.7997, 0.0686, 0.5121], ["O", 0.5391, 0.2888, 0.6932], ["O", 0.9793, 0.4917, 0.3384], ["Zr", 0.4904, 0.0835, 0.6696], ["N", 0.6904, 0.8023, 0.4551], ["O", 0.3167, 0.1542, 0.2762], ["Zr", 0.8025, 0.6058, 0.5396], ["Zr", 0.9118, 0.8458, 0.302], ["O", 0.589, 0.4614, 0.4101], ["N", 0.4428, 0.8287, 0.3807], ["O", 0.7113, 0.7136, 0.3227], ["N", 0.3813, 0.4225, 0.31], ["Zr", 0.7802, 0.8489, 0.6312], ["Zr", 0.0706, 0.9702, 0.5484], ["O", 0.0887, 0.3746, 0.5108], ["Ti", 0.8394, 0.4051, 0.6025], ["O", 0.4965, 0.973, 0.4973], ["Zr", 0.7173, 0.1828, 0.4678], ["O", 0.0294, 0.9617, 0.7196], ["O", 0.6684, 0.5162, 0.7519], ["O", 0.0998, 0.006, 0.3129], ["O", 0.8934, 0.3391, 0.4307], ["O", 0.8584, 0.0971, 0.7778], ["O", 0.0132, 0.1966, 0.416], ["Zr", 0.4435, 0.6344, 0.6238], ["O", 0.6396, 0.9491, 0.3085], ["O", 0.2917, 0.6575, 0.5968], ["O", 0.9077, 0.4487, 0.2297], ["O", 0.6178, 0.7644, 0.767], ["O", 0.3158, 0.0748, 0.6968], ["N", 0.1957, 0.2374, 0.7117], ["O", 0.2596, 0.914, 0.4161], ["N", 0.4945, 0.6189, 0.3826], ["O", 0.1692, 0.7138, 0.6851], ["Zr", 0.4991, 0.3462, 0.576], ["Zr", 0.3268, 0.7842, 0.7501], ["O", 0.2296, 0.1347, 0.8038], ["N", 0.8703, 0.9741, 0.2531], ["N", 0.7163, 0.0469, 0.4105], ["Ti", 0.8281, 0.3893, 0.2933], ["N", 0.8319, 0.4143, 0.6792], ["Zr", 0.9594, 0.1856, 0.5631], ["Zr", 0.884, 0.0099, 0.4473], ["Zr", 0.0121, 0.5388, 0.7393], ["N", 0.6147, 0.8021, 0.5861], ["Zr", 0.6222, 0.1026, 0.3522], ["Ti", 0.3997, 0.8308, 0.3096], ["N", 0.9829, 0.0465, 0.6059], ["N", 0.2202, 0.796, 0.3101], ["O", 0.9008, 0.6079, 0.4723], ["O", 0.0019, 0.7711, 0.3693], ["Zr", 0.3761, 0.2445, 0.7519], ["Zr", 0.0657, 0.1207, 0.7711], ["O", 0.3614, 0.9284, 0.6127], ["O", 0.642, 0.6695, 0.6684], ["O", 0.0772, 0.1417, 0.5027], ["O", 0.1482, 0.6552, 0.455], ["Zr", 0.1602, 0.0887, 0.6551], ["Zr", 0.0679, 0.7927, 0.4492], ["Zr", 0.227, 0.4379, 0.7482], ["O", 0.7661, 0.9695, 0.6817], ["Zr", 0.2176, 0.2297, 0.3237], ["N", 0.3821, 0.0333, 0.88], ["Ti", 0.6917, 0.3741, 0.74], ["O", 0.3694, 0.6662, 0.2877], ["O", 0.4459, 0.0274, 0.3108], ["Zr", 0.452, 0.2751, 0.4332], ["Zr", 0.2622, 0.9942, 0.3395], ["Zr", 0.5816, 0.5135, 0.3349], ["O", 0.5378, 0.1816, 0.5992], ["O", 0.4841, 0.8988, 0.6965], ["O", 0.6041, 0.5178, 0.5172], ["N", 0.8498, 0.3841, 0.7812], ["O", 0.9544, 0.6831, 0.7361], ["O", 0.4713, 0.229, 0.5077], ["N", 0.1837, 0.4323, 0.3887], ["O", 0.3482, 0.3827, 0.4665], ["Ti", 0.3388, 0.5452, 0.3422], ["Zr", 0.6127, 0.8776, 0.5158], ["Ti", 0.8477, 0.0718, 0.3054], ["O", 0.0966, 0.2999, 0.804], ["O", 0.0487, 0.386, 0.7061], ["O", 0.6761, 0.1479, 0.7128], ["Ti", 0.8618, 0.2672, 0.6892], ["O", 0.8603, 0.9575, 0.3604], ["Ti", 0.5676, 0.6057, 0.7356], ["N", 0.9802, 0.5658, 0.5708], ["O", 0.4946, 0.9328, 0.7962], ["O", 0.5833, 0.1974, 0.4147], ["O", 0.5362, 0.227, 0.7906], ["Ti", 0.043, 0.6766, 0.3199], ["O", 0.394, 0.5991, 0.7016], ["H", 0.9191, 0.5317, 0.2142], ["H", 0.6289, 0.3727, 0.2626], ["H", 0.8353, 0.9522, 0.2152], ["H", 0.4125, 0.2104, 0.2701], ["H", 0.0876, 0.3974, 0.8942], ["H", 0.3038, 0.0443, 0.8667], ["H", 0.3495, 0.9586, 0.9074], ["H", 0.6953, 0.085, 0.8948]]}, "definitions": "The barrier for holes is the channel's valence edge less the insulator's, and that for electrons is the insulator's conduction edge less the channel's. By our own rule, the glass's valence edge passes over one filled level for every 20 anions, which in oxides usually puts it 0.2 to 0.7 eV under the highest, and with nitrogen can put it further. Its conduction edge passes over up to as many empty levels that are spread over fewer than ten atoms.", "run_times": ["r²SCAN and HSE06 on the channel in our DFT code, 2 runs (3 to 12 atoms): 24 to 45 s each on 16 vCPUs (AMD EPYC, Intel Xeon).", "melt, quench and vibrations of the glass with PET-MAD, 6 runs (104 atoms): 1,508 to 2,267 s each on 4 vCPUs (AMD EPYC).", "r²SCAN relaxation of the glass in our DFT code, 6 runs (104 atoms): 190 to 417 s each on 16 vCPUs (AMD EPYC).", "levels of the glass in our DFT code, once with HSE06 and twice with dielectric-dependent PBE0, 6 runs (104 atoms): 248 to 750 s each on 16 vCPUs (AMD EPYC).", "melt and quench of the film with PET-MAD, 16 runs (132 atoms): 937 to 2,242 s each on 4 vCPUs (AMD EPYC, Intel Xeon).", "relaxation of the sheet on the film with PET-MAD and D3, 16 runs (168 atoms): 488 to 747 s each on 4 vCPUs (AMD EPYC).", "r²SCAN+rVV10 relaxation of the stack in our DFT code, 16 runs (168 atoms): 100 to 163 s each on 16 vCPUs (AMD EPYC)."]}